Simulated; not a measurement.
{"material": "amorphous C₆₄B₁₈Si₁₈ at 2.051 g/cm³", "nominal_atomic_percent": {"B": 18.0, "C": 64.0, "Si": 18.0}, "how_its_cells_were_made": "Learned potentials (NEPs) cooled 6 melts of about 100 atoms (starting temperature 3300 to 3800 K) at 7.8 to 120 K/ps, at the stated density. Of several coolings of each, the amorphous one of lowest energy was annealed by the learned potential PET-MAD. The amorphous ones were 5 from NEP89. VASP, in r²SCAN+rVV10 without spin, then relaxed each glass's atoms at 0 K. Springs hindered gas molecules from forming while it was hot. The density is an input. So fast a quench leaves far more dangling bonds than a real film has, and the composition may really crystallise or unmix.", "remarks": ["Some of these results are doubtful; see the notes after them."], "cell": "Number 2 of 5. One cell's values scatter about the glass's.", "atoms_in_the_cell": {"B": 18, "C": 64, "Si": 18}, "structure": {"method": "A learned potential's quench, last relaxed in r²SCAN+rVV10 by our DFT code.", "cubic_cell_side_angstrom": 10.595, "positions_angstrom": {"B": [[5.56, 5.12, 5.23], [3.81, 1.46, 7.66], [10.46, 1.53, 7.54], [6.92, 4.67, 0.0], [4.87, 6.98, 8.75], [9.38, 8.67, 5.26], [7.44, 3.98, 9.07], [1.15, 6.8, 7.69], [6.01, 3.34, 1.99], [4.0, 0.05, 8.64], [2.88, 4.15, 8.09], [2.36, 10.59, 2.4], [5.74, 10.14, 3.65], [1.37, 7.93, 3.86], [6.99, 3.01, 4.18], [5.43, 7.99, 4.57], [0.66, 3.81, 0.86], [7.49, 7.9, 8.59]], "C": [[8.74, 3.75, 1.53], [9.44, 5.12, 10.19], [3.59, 2.81, 8.14], [9.55, 6.58, 8.39], [0.86, 2.66, 1.85], [5.14, 0.56, 9.7], [10.38, 0.59, 2.79], [5.9, 8.42, 0.08], [8.25, 2.77, 8.72], [0.23, 0.05, 7.5], [8.24, 9.2, 9.31], [9.23, 1.87, 8.35], [1.98, 4.71, 9.25], [10.33, 7.51, 7.49], [2.07, 10.01, 5.78], [0.36, 8.96, 3.24], [7.55, 10.45, 6.2], [8.09, 5.33, 9.71], [5.79, 5.81, 6.61], [9.14, 4.39, 5.59], [10.35, 7.66, 5.92], [9.56, 9.19, 3.79], [8.17, 6.32, 8.57], [6.45, 10.58, 7.16], [1.07, 5.71, 8.85], [9.32, 0.07, 3.56], [1.89, 4.13, 10.57], [2.04, 6.99, 6.42], [3.38, 9.66, 1.58], [8.24, 2.29, 3.49], [5.73, 0.55, 2.36], [10.09, 3.64, 6.07], [6.58, 1.95, 5.27], [7.31, 4.24, 1.5], [2.86, 7.91, 3.33], [8.07, 5.1, 5.36], [4.0, 4.98, 4.84], [0.99, 7.38, 5.35], [5.99, 7.94, 9.15], [5.04, 5.86, 2.16], [6.87, 4.67, 4.45], [7.52, 8.13, 6.92], [6.08, 3.89, 9.61], [4.69, 10.25, 4.91], [3.43, 8.36, 2.01], [8.44, 1.02, 4.09], [9.76, 4.25, 0.65], [4.68, 8.84, 5.71], [4.65, 4.34, 1.99], [4.74, 6.18, 7.41], [0.1, 2.69, 6.64], [9.08, 2.69, 2.43], [5.89, 1.86, 2.26], [3.31, 9.27, 8.4], [10.33, 5.83, 9.31], [8.05, 1.44, 8.95], [8.37, 9.25, 6.31], [3.7, 7.15, 9.88], [0.83, 10.18, 2.66], [6.4, 8.78, 3.69], [10.34, 1.96, 2.33], [7.56, 0.9, 5.23], [1.11, 10.33, 6.56], [3.36, 8.23, 9.27]], "Si": [[4.58, 7.28, 0.97], [2.99, 9.95, 4.18], [3.48, 3.42, 0.72], [2.54, 1.98, 2.25], [4.24, 6.59, 3.77], [3.81, 3.67, 3.53], [5.0, 10.19, 0.74], [4.83, 2.54, 9.63], [6.91, 5.66, 2.72], [3.02, 8.65, 6.64], [7.9, 8.13, 2.86], [5.23, 1.03, 6.17], [5.85, 8.78, 7.2], [9.59, 9.29, 7.91], [7.55, 6.3, 6.76], [7.7, 8.72, 0.46], [6.87, 0.06, 8.96], [3.22, 5.49, 6.52]]}}, "density": {"method": "It's an input.", "g_per_cm3": 2.05}, "pressure": {"method": "The static pressure at that density, in r²SCAN+rVV10 by our DFT code.", "known_error": "It was within 1.5 GPa of VASP's in 19 films. It depends on the quench, and isn't a prediction of a deposited film's stress.", "gpa": -3.9}, "thermal_conductivity": {"method": "Calculated by the harmonic theory of Allen and Feldman, in r²SCAN+rVV10 without spin, by our plane-wave PAW DFT code. That relaxed the cell's atoms again at its volume, to 0.003 eV/Å, and found its force constants by perturbation theory, at 500 eV and the k-point (¼, ¼, ¼). They were interpolated to 4×4×4 wavevectors. The long-ranged forces of the Born charges are left out in this cell, where the filled and empty levels at that k-point, which may be a defect's, lie within 0.5 eV, and the levels there are smeared by 0.05 eV. A mode's diffusivity sums its couplings to the others by the heat flux, and we gave that sum's delta function a Gaussian's standard deviation of 2 meV, which is four spacings of the lower half of the modes. The modes have Bose–Einstein statistics, and the structure is frozen at every temperature. Anharmonicity, the long free paths of sound waves, any electrons' heat and a film's interfaces are left out.", "known_error": "It failed its check, and can read far too low. For 17 films of silicon nitride, silicon and carbon at room temperature, it gave a median 0.7 of the measured value, and 0.4 to 1.0 for eight in ten. It told them apart no better than one constant does. Hydrogenated silicon came out at a third of the measured value, and a bulk diamond-like carbon at under a tenth. Three carbon films read 0.8 to 1.5 at room temperature, and 0.4 to 0.9 at 100 K.", "cautions": ["Some of these results are doubtful; see the notes after them."], "at_300_k_w_per_m_k": 1.02, "along_x_y_and_z_at_300_k_w_per_m_k": [0.94, 1.05, 1.06], "by_temperature_w_per_m_k": {"100 K": 0.382, "150 K": 0.608, "200 K": 0.784, "250 K": 0.917, "300 K": 1.02, "400 K": 1.15, "500 K": 1.22, "600 K": 1.27}, "notes_on_the_results": {"cautions": ["In this cell, halving or doubling the Gaussian changes the value at 100 K by 12%."]}}, "notes_on_the_results": {"remarks": ["1 of the 6 melts ended with crystallites or stacked layers, and is left out."]}, "run_times": ["r²SCAN+rVV10 relaxation, perturbation theory and Allen–Feldman sums in our DFT code (100 atoms): 402 s on 16 vCPUs (AMD EPYC)."]}